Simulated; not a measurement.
{"formula": "NaGaCr2O8", "space_group": "C2/m", "property": "effective masses", "method": {"name": "r²SCAN without spin–orbit coupling or phonons, as the bare bands' conductivity masses, averaged over each edge's carriers at 300 K", "program": "The DFT code and BoltzTraP2 26.3.1", "known_error": "In our tests against HSE06 with spin–orbit coupling, r²SCAN's mean masses were 8% off for the electrons of 12 semiconductors and 13% off for the holes of nine, which were mostly too light."}, "notes": ["A carrier's mass is the harmonic mean over directions.", "The distance to the next band is the least at one k-point, among the states within 0.1 eV of the edge.", "Coordinates of k are in the reciprocal axes of the conventional cell.", "The remaining notes are on the crystal's structure and ground state.", "The gap in r²SCAN is typically 20 to 30% too narrow, by our tests."], "structure": {"cell": {"a": 8.435, "b": 5.461, "c": 6.819, "beta": 90.57}, "sites": [["Na", "2a", 0, 0, 0], ["Ga", "2c", 0, 0, 0.5], ["Cr", "4i", 0.3624, 0, 0.7254], ["O", "4i", 0.2295, 0, 0.5501], ["O", "4i", 0.281, 0, 0.934], ["O", "8j", 0.026, 0.2474, 0.294]], "relaxed_in": "r²SCAN", "starting_structure": "a calculated one from the Materials Cloud three-dimensional crystals database, as copied in the data set Massive Atomic Diversity"}, "values": {"electron_mass_mₑ": 2.9, "electron_masses_by_direction_mₑ": {"at 20° from a": 2.0, "along b": 3.6, "at 20° from the normal to the ab plane": 3.7}, "electron_density_of_states_mass_mₑ": 4.5, "effective_density_of_conduction_states_at_300_K_per_cm3": 2.4e+20, "conduction_bottom_at": "near k = (1, 0.24, 0)", "distance_to_the_next_conduction_band_eV": 0.3, "hole_mass_mₑ": 2.4, "hole_masses_by_direction_mₑ": {"along b": 1.4, "at 17° from [10−1]": 2.0, "at 5° from [101]": 34}, "hole_density_of_states_mass_mₑ": 4.4, "effective_density_of_valence_states_at_300_K_per_cm3": 2.3e+20, "valence_top_at": "zone-boundary point k = (0, 0, 0.5)", "distance_to_the_next_valence_band_eV": 0.16}, "ground_state": {"method": "r²SCAN", "program": "dft", "energy_above_hull_meV_per_atom": 0, "magnetic_order": "none"}, "run_times": {"this_property": ["r²SCAN single point with band energies, 2 runs (12 atoms, 60 k-points): 7 s (bands at 1 k-point) and 11 s (bands at 93 k-points) on 4 vCPUs (AMD EPYC).", "r²SCAN single point with band energies, 4 runs (12 atoms, 60 k-points): from 9 s to 10 s (both of those: bands at 320 k-points) on 16 vCPUs (AMD EPYC), summing to 39 s.", "BoltzTraP2, band interpolation and Boltzmann transport (12 atoms, 6 bands, 609 irreducible k-points): 11 s on 4 vCPUs (AMD EPYC).", "Together these used 12 vCPU-minutes."]}}